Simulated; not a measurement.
{"formula": "HfO2", "crystal": "monoclinic HfO2", "space_group": "P2_1/c", "property": "how much a point defect lowers the lattice thermal conductivity", "of": {"defect": "Mg on Hf's site", "site": "4e (0.2237, 0.0417, 0.2922)", "charge": -2, "unpaired_electrons": 0, "guest's_distance_from_that_site_in_r²SCAN_Å": 0.1, "masses_amu": {"Mg": 24.3, "Hf": 178.5}, "1e20_per_cm3_as_percent_of_the_atoms": 0.11}, "series": ["Defects on Hf's site in monoclinic HfO2, at a charge of −2, as scatterers of heat", "Mg on Hf's site in monoclinic HfO2, at each charge, as a scatterer of heat", "Mg on Hf's site in different crystals, at a charge of −2, as a scatterer of heat"], "method": {"programs": "VASP 6.6.1 for the forces, phono3py 4.13 for three-phonon scattering and the Boltzmann equation, FourPhonon 1.3 for four-phonon scattering, and our own scripts for the sum over the three lowest branches, isotope scattering (by Tamura's formula), relaxations, force constants and T-matrix", "steps": ["The defect's spin and starting structure were taken from a separate search of ours in VASP, among several structures. By that search's energies in r²SCAN, set against HSE06's band edges, this is its stable charge for Fermi levels from 1.31 to 5.68 eV above the valence-band top, in a gap of 5.68 eV.", "It was relaxed in r²SCAN in supercells of 72 and 144 sites, and from r²SCAN's structure in HSE06 and in PBEsol in 72, each at that method's own lattice constants, in a uniform background charge. Its distances and stretching constants are given for the large supercell in r²SCAN, and for the small one in the other two.", "In each of those, force constants were calculated for the guest and its first neighbours, and for any far-moved or spin-bearing atoms and their neighbours, by moves of ±0.02 Å, with symmetry used for equivalent atoms. In r²SCAN's small supercell that was done for the nearest 14 atoms, out to about the second neighbours, and every method takes the outer ones' part from there. HSE06 and PBEsol take the change from the small supercell to the large one from r²SCAN. Further out, to about 9 Å, the change in the force constants comes from the defect's strain and the pure crystal's third-order constants.", "Each phonon's rate of scattering is the T-matrix's, which holds to all orders for one defect in an endless crystal (after Mingo and others, 2010). It's averaged over the defect's orientations, multiplied by the concentration, and added to the phonon's other rates. A rate that is given for a frequency is a weighted mean over the phonons within about 12% of it, each scaled to it as the fourth power (or within about 20% and as the square, for the pure crystal's). So near a sharp resonance it can be far from the rate at that very frequency. Mass and bonds interfere, so their separate parts don't add up to the whole. A resonance here is a frequency at which one scattering channel's phase shift rises through an odd multiple of π/2, where that channel scatters as strongly as it can. It may be sharp or very broad, and is counted only if the shift goes on by at least 0.1π before it falls back. The shifts are found with the crystal's spectrum smoothed over about 0.2% of its highest frequency, so a resonance that needs a sharper feature of that spectrum, such as a flat band's edge, isn't counted. In 200 tests on coarser grids of frequencies and wavevectors, 96% gave the same result within 3%. In the others the lowest resonance moved by up to 60%, or was found on only one grid.", "The pure crystal was relaxed in each method, at 0 K and with no thermal expansion. HSE06's was relaxed in r²SCAN with the hybrid's change in the forces and stress added, as found in a supercell of 72 atoms.", "Its harmonic force constants come from moving each atom by ±0.02 Å, in r²SCAN in a supercell of 144 atoms. HSE06's and PBEsol's are those, plus the method's own difference from r²SCAN in 72 atoms. Each supercell has one k-point, away from Γ, and a cutoff of 420 eV. The dipoles' long-range part has VASP's Born charges in PBEsol, and the electronic permittivity in r²SCAN from our DFT code. It's multiplied by 1.03 in HSE06 and 0.92 in PBEsol, as fitted to their distant force constants.", "Its third- and fourth-order constants were fitted to the forces in small, randomly shaken supercells, in r²SCAN and in PBEsol. HSE06 has no fit of its own. It takes r²SCAN's, with the third order multiplied by 1.02, the ratio of the two methods' cubic forces in one shaken supercell.", "The conductivity is the lattice's alone, with three-phonon, four-phonon and natural isotope scattering, and is a mean over directions unless one is named. Relaxation times were summed over a mesh of 2,197 wavevectors, except in the three lowest branches, which our own script summed over 6,000 distinct ones that crowd towards Γ. There the three- and four-phonon rates are interpolated, with the three-phonon ones near Γ calculated on meshes two and four times as fine. For longer waves than were calculated, both are taken to fall as the square of the frequency. What the full solution of the Boltzmann equation adds to the relaxation times' result was taken from a mesh of 125 wavevectors, and the tunnelling between branches was added."], "known_error": "This method missed our pass mark against measurements at 300 K. For 11 impurities that give few free carriers, r²SCAN's added thermal resistivity is typically off by a factor of 1.6, either way, where the mark was 1.5. The worst three are off by 2.5 to 3, and the conductivity itself typically by 22%. Of 21 pairs of their samples that differ clearly, 15 are in the right order. A twelfth impurity gave no result. No oxide is in that check. It's much worse for dopants that give free carriers. For five in Si, 3C-SiC and GaN, the measured added resistivity is typically four times r²SCAN's, and can be far more, probably because the carriers' own scattering is left out. So these values aren't those of a crystal with that many free carriers. The change in the force constants is cut off beyond the nearest atoms, in every method alike. Against r²SCAN's own forces for a frozen sound wave, on ten dopants, that put the bonds' part of the scattering off by about 10% in the middle of the acoustic band, and by a typical factor of 1.5 (2.7 at worst) at the lowest frequencies tested, either way. Against published calculations of 12 defects, r²SCAN's added resistivity is within 40% for nine. For three shallow dopants it's about two to four times smaller than theirs, which we haven't explained."}, "results": {"r²SCAN": {"mean_conductivity_at_300_K_without_free_carriers_W_per_m_K": {"pure": 13.1, "1e17 per cm³": 13.1, "1e18 per cm³": 13.0, "1e19 per cm³": 12.8, "1e20 per cm³": 11.0, "1e21 per cm³": 6.06}, "defects_per_cm3_that_lower_it_by": {"a tenth": 5.4e+19, "half": 8e+20}, "with_1e20_defects_per_cm3": {"fall_at_300_K_percent": 16, "added_thermal_resistivity_at_300_K_m_K_per_kW": 15, "conductivity_at_300_K_with_part_of_the_scattering_W_per_m_K": {"the change of mass alone": 12.2, "the change of the bonds alone": 10.1}, "other_conductivities_W_per_m_K": {"along a, at 300 K": {"pure": 13.1, "with_defects": 10.9}, "along b, at 300 K": {"pure": 14.9, "with_defects": 12.5}, "across a and b, at 300 K": {"pure": 11.2, "with_defects": 9.52}, "at 200 K": {"pure": 21.7, "with_defects": 16.2}, "at 400 K": {"pure": 9.51, "with_defects": 8.41}, "at 600 K": {"pure": 6.32, "with_defects": 5.87}, "with boundaries that limit free paths to 20 nm, at 300 K": {"pure": 5.41, "with_defects": 4.75}, "with boundaries that limit free paths to 100 nm, at 300 K": {"pure": 8.42, "with_defects": 7.03}, "with boundaries that limit free paths to 1000 nm, at 300 K": {"pure": 11.4, "with_defects": 9.37}}, "below_which_half_of_the_heat_is_carried_by_relaxation_times_at_300_K": {"frequency_THz": {"pure": 2.3}, "free_path_nm": {"pure": 41}}, "mean_scattering_rates_of_phonons_at_300_K_per_ns": {"1.5 THz": {"by_the_defects": 5.3, "by_their_mass_alone": 0.75, "by_their_bonds_alone": 8.2, "in_the_pure_crystal": 40}, "2 THz": {"by_the_defects": 19, "by_their_mass_alone": 2.3, "by_their_bonds_alone": 76, "in_the_pure_crystal": 61}, "3 THz": {"by_the_defects": 47, "by_their_mass_alone": 13, "by_their_bonds_alone": 83, "in_the_pure_crystal": 120}, "4 THz": {"by_the_defects": 65, "by_their_mass_alone": 38, "by_their_bonds_alone": 62, "in_the_pure_crystal": 180}, "6 THz": {"by_the_defects": 77, "by_their_mass_alone": 51, "by_their_bonds_alone": 79, "in_the_pure_crystal": 330}, "8 THz": {"by_the_defects": 93, "by_their_mass_alone": 18, "by_their_bonds_alone": 73, "in_the_pure_crystal": 670}}}, "lowest_resonance": {"frequency_THz": 4.6}, "the_guest's_neighbours": [{"to": "1 O", "distance_Å": 2.02, "stretching_constant_eV_per_Å2": 3.4}, {"to": "1 O", "distance_Å": 2.07, "stretching_constant_eV_per_Å2": 1.9}, {"to": "1 O", "distance_Å": 2.14, "stretching_constant_eV_per_Å2": 0.6}, {"to": "1 O", "distance_Å": 2.18, "stretching_constant_eV_per_Å2": -0.2}, {"to": "1 O", "distance_Å": 2.24, "stretching_constant_eV_per_Å2": -0.9}, {"to": "1 O", "distance_Å": 2.26, "stretching_constant_eV_per_Å2": -0.9}, {"to": "1 O", "distance_Å": 2.47, "stretching_constant_eV_per_Å2": -1.7}], "Hf's_neighbours_in_the_pure_crystal": [{"to": "1 O", "distance_Å": 2.03, "stretching_constant_eV_per_Å2": 7.6}, {"to": "1 O", "distance_Å": 2.04, "stretching_constant_eV_per_Å2": 6.7}, {"to": "2 O", "distance_Å": 2.13, "stretching_constant_eV_per_Å2": 4.0}, {"to": "1 O", "distance_Å": 2.15, "stretching_constant_eV_per_Å2": 3.6}, {"to": "1 O", "distance_Å": 2.22, "stretching_constant_eV_per_Å2": 0.2}, {"to": "1 O", "distance_Å": 2.24, "stretching_constant_eV_per_Å2": 1.1}], "principal_stiffnesses_against_moving_that_atom_alone_eV_per_Å2": {"Mg": [6.7, 8.1, 9.5], "Hf in the pure crystal": [23.6, 24.7, 25.1]}}, "HSE06": {"mean_conductivity_at_300_K_without_free_carriers_W_per_m_K": {"pure": 13.0, "1e17 per cm³": 13.0, "1e18 per cm³": 13.0, "1e19 per cm³": 12.8, "1e20 per cm³": 11.0, "1e21 per cm³": 6.08}, "defects_per_cm3_that_lower_it_by": {"a tenth": 5.5e+19, "half": 8.2e+20}, "with_1e20_defects_per_cm3": {"fall_at_300_K_percent": 16, "added_thermal_resistivity_at_300_K_m_K_per_kW": 15, "conductivity_at_300_K_with_part_of_the_scattering_W_per_m_K": {"the change of mass alone": 12.2, "the change of the bonds alone": 10.0}, "other_conductivities_W_per_m_K": {"along a, at 300 K": {"pure": 13.2, "with_defects": 11.0}, "along b, at 300 K": {"pure": 14.6, "with_defects": 12.2}, "across a and b, at 300 K": {"pure": 11.4, "with_defects": 9.66}, "at 200 K": {"pure": 21.7, "with_defects": 16.2}, "at 400 K": {"pure": 9.49, "with_defects": 8.4}, "at 600 K": {"pure": 6.31, "with_defects": 5.87}, "with boundaries that limit free paths to 20 nm, at 300 K": {"pure": 5.4, "with_defects": 4.74}, "with boundaries that limit free paths to 100 nm, at 300 K": {"pure": 8.4, "with_defects": 7.02}, "with boundaries that limit free paths to 1000 nm, at 300 K": {"pure": 11.3, "with_defects": 9.37}}, "below_which_half_of_the_heat_is_carried_by_relaxation_times_at_300_K": {"frequency_THz": {"pure": 2.3}, "free_path_nm": {"pure": 41}}, "mean_scattering_rates_of_phonons_at_300_K_per_ns": {"1.5 THz": {"by_the_defects": 5.1, "by_their_mass_alone": 0.73, "by_their_bonds_alone": 7.9, "in_the_pure_crystal": 40}, "2 THz": {"by_the_defects": 18, "by_their_mass_alone": 2.2, "by_their_bonds_alone": 79, "in_the_pure_crystal": 61}, "3 THz": {"by_the_defects": 47, "by_their_mass_alone": 13, "by_their_bonds_alone": 83, "in_the_pure_crystal": 120}, "4 THz": {"by_the_defects": 64, "by_their_mass_alone": 37, "by_their_bonds_alone": 62, "in_the_pure_crystal": 190}, "6 THz": {"by_the_defects": 75, "by_their_mass_alone": 51, "by_their_bonds_alone": 80, "in_the_pure_crystal": 330}, "8 THz": {"by_the_defects": 94, "by_their_mass_alone": 19, "by_their_bonds_alone": 74, "in_the_pure_crystal": 670}}}, "lowest_resonance": {"frequency_THz": 4.5}, "the_guest's_neighbours": [{"to": "1 O", "distance_Å": 2.01, "stretching_constant_eV_per_Å2": 3.3}, {"to": "1 O", "distance_Å": 2.07, "stretching_constant_eV_per_Å2": 1.7}, {"to": "1 O", "distance_Å": 2.13, "stretching_constant_eV_per_Å2": 0.7}, {"to": "1 O", "distance_Å": 2.18, "stretching_constant_eV_per_Å2": -0.2}, {"to": "1 O", "distance_Å": 2.25, "stretching_constant_eV_per_Å2": -1.2}, {"to": "1 O", "distance_Å": 2.26, "stretching_constant_eV_per_Å2": -0.9}, {"to": "1 O", "distance_Å": 2.48, "stretching_constant_eV_per_Å2": -1.7}], "Hf's_neighbours_in_the_pure_crystal": [{"to": "1 O", "distance_Å": 2.03, "stretching_constant_eV_per_Å2": 7.2}, {"to": "1 O", "distance_Å": 2.04, "stretching_constant_eV_per_Å2": 6.5}, {"to": "2 O", "distance_Å": 2.12, "stretching_constant_eV_per_Å2": 4.0}, {"to": "1 O", "distance_Å": 2.15, "stretching_constant_eV_per_Å2": 3.6}, {"to": "1 O", "distance_Å": 2.22, "stretching_constant_eV_per_Å2": -0.2}, {"to": "1 O", "distance_Å": 2.23, "stretching_constant_eV_per_Å2": 1.0}], "principal_stiffnesses_against_moving_that_atom_alone_eV_per_Å2": {"Mg": [6.6, 8.0, 9.5], "Hf in the pure crystal": [24.0, 25.2, 25.5]}}, "PBEsol": {"mean_conductivity_at_300_K_without_free_carriers_W_per_m_K": {"pure": 13.2, "1e17 per cm³": 13.2, "1e18 per cm³": 13.2, "1e19 per cm³": 12.9, "1e20 per cm³": 11.0, "1e21 per cm³": 6.04}, "defects_per_cm3_that_lower_it_by": {"a tenth": 5.2e+19, "half": 7.7e+20}, "with_1e20_defects_per_cm3": {"fall_at_300_K_percent": 17, "added_thermal_resistivity_at_300_K_m_K_per_kW": 15, "conductivity_at_300_K_with_part_of_the_scattering_W_per_m_K": {"the change of mass alone": 12.4, "the change of the bonds alone": 10.2}, "other_conductivities_W_per_m_K": {"along a, at 300 K": {"pure": 13.0, "with_defects": 10.8}, "along b, at 300 K": {"pure": 15.4, "with_defects": 12.8}, "across a and b, at 300 K": {"pure": 11.3, "with_defects": 9.49}, "at 200 K": {"pure": 22.2, "with_defects": 16.4}, "at 400 K": {"pure": 9.56, "with_defects": 8.41}, "at 600 K": {"pure": 6.33, "with_defects": 5.86}, "with boundaries that limit free paths to 20 nm, at 300 K": {"pure": 5.37, "with_defects": 4.69}, "with boundaries that limit free paths to 100 nm, at 300 K": {"pure": 8.44, "with_defects": 7.0}, "with boundaries that limit free paths to 1000 nm, at 300 K": {"pure": 11.4, "with_defects": 9.37}}, "below_which_half_of_the_heat_is_carried_by_relaxation_times_at_300_K": {"frequency_THz": {"pure": 2.3}, "free_path_nm": {"pure": 42}}, "mean_scattering_rates_of_phonons_at_300_K_per_ns": {"1.5 THz": {"by_the_defects": 5.6, "by_their_mass_alone": 0.79, "by_their_bonds_alone": 8.0, "in_the_pure_crystal": 40}, "2 THz": {"by_the_defects": 19, "by_their_mass_alone": 2.4, "by_their_bonds_alone": 69, "in_the_pure_crystal": 60}, "3 THz": {"by_the_defects": 48, "by_their_mass_alone": 13, "by_their_bonds_alone": 82, "in_the_pure_crystal": 120}, "4 THz": {"by_the_defects": 65, "by_their_mass_alone": 38, "by_their_bonds_alone": 61, "in_the_pure_crystal": 180}, "6 THz": {"by_the_defects": 78, "by_their_mass_alone": 51, "by_their_bonds_alone": 78, "in_the_pure_crystal": 320}, "8 THz": {"by_the_defects": 96, "by_their_mass_alone": 19, "by_their_bonds_alone": 73, "in_the_pure_crystal": 670}}}, "lowest_resonance": {"frequency_THz": 4.5}, "the_guest's_neighbours": [{"to": "1 O", "distance_Å": 2.02, "stretching_constant_eV_per_Å2": 3.3}, {"to": "1 O", "distance_Å": 2.07, "stretching_constant_eV_per_Å2": 1.9}, {"to": "1 O", "distance_Å": 2.14, "stretching_constant_eV_per_Å2": 0.7}, {"to": "1 O", "distance_Å": 2.18, "stretching_constant_eV_per_Å2": 0.1}, {"to": "1 O", "distance_Å": 2.24, "stretching_constant_eV_per_Å2": -0.8}, {"to": "1 O", "distance_Å": 2.26, "stretching_constant_eV_per_Å2": -0.7}, {"to": "1 O", "distance_Å": 2.44, "stretching_constant_eV_per_Å2": -1.5}], "Hf's_neighbours_in_the_pure_crystal": [{"to": "1 O", "distance_Å": 2.03, "stretching_constant_eV_per_Å2": 7.2}, {"to": "1 O", "distance_Å": 2.04, "stretching_constant_eV_per_Å2": 6.7}, {"to": "2 O", "distance_Å": 2.13, "stretching_constant_eV_per_Å2": 4.1}, {"to": "1 O", "distance_Å": 2.15, "stretching_constant_eV_per_Å2": 3.5}, {"to": "1 O", "distance_Å": 2.22, "stretching_constant_eV_per_Å2": 0.3}, {"to": "1 O", "distance_Å": 2.22, "stretching_constant_eV_per_Å2": 1.7}], "principal_stiffnesses_against_moving_that_atom_alone_eV_per_Å2": {"Mg": [6.4, 7.9, 9.1], "Hf in the pure crystal": [23.0, 24.4, 24.5]}}}, "agreement": "At 300 K, 1e20 of these defects per cm³ lower the mean conductivity by 16% in r²SCAN, 16% in HSE06 and 17% in PBEsol. So the methods agree closely on the added resistivity, whose largest value is 1.04 times the smallest. Beside that of the Hf that it replaces, the guest's mean stiffness is 67% lower in r²SCAN, 68% lower in HSE06 and 67% lower in PBEsol. In every method the change of the bonds alone scatters more than that of mass. The lowest resonance is at 4.6 THz in r²SCAN, 4.5 THz in HSE06 and 4.5 THz in PBEsol.", "structure": {"host": {"cell_in_Å": {"r²SCAN": {"a": 5.09, "b": 5.158, "c": 5.266, "β": 99.473}, "HSE06": {"a": 5.091, "b": 5.147, "c": 5.263, "β": 99.523}, "PBEsol": {"a": 5.075, "b": 5.156, "c": 5.243, "β": 99.625}}, "sites_in_r²SCAN": [["Hf", "4e", 0.2237, 0.0417, 0.2922], ["O", "4e", 0.0523, 0.7422, 0.5209], ["O", "4e", 0.4295, 0.1655, 0.6568]], "starting_structure": "a measured one from the Crystallography Open Database"}, "the_guest's_place_in_r²SCAN_as_fractions_of_the_cell": [0.237, 0.031, 0.303], "nearby_atoms_in_r²SCAN_in_Å_from_the_guest_with_x_along_a_and_y_in_the_plane_of_a_and_b": [["Mg", 0.0, 0.0, 0.0], ["O", 1.72, -1.03, 0.23], ["O", 1.08, 1.59, -0.77], ["O", 0.68, 0.7, 1.9], ["O", -0.72, -1.41, -1.5], ["O", -1.16, -1.53, 1.15], ["O", -1.68, 1.19, 0.95], ["O", -1.28, 1.16, -1.76], ["Hf", 2.35, -0.37, 2.07], ["Hf", -0.48, 2.17, 2.51], ["Hf", -2.23, -2.48, -0.49], ["Hf", -2.65, -0.36, 2.07], ["Hf", 0.36, 2.17, -2.61], ["Hf", -2.22, 2.58, -0.48]]}, "notes": {"on all the methods": ["These values are for this defect alone, spread at random, with no clusters or precipitates. The higher concentrations may be far more than the crystal can dissolve.", "A charged defect comes with free carriers or with other defects that balance its charge, and their own scattering is left out, as is any heat that carriers conduct. For a shallow dopant, the free carriers can scatter more than the dopant does.", "The charge's pull on the ions is included only within the supercell. In 16 tests in r²SCAN, carrying it on to 11 Å by Coulomb's law typically raised the added resistivity by about 10% (from −4 to +21%), so it's probably a little low here, unless other charges screen that pull. The rates at the lowest frequencies typically rose by half, and at most nearly threefold, while some others fell. In 56 more tests it moved the lowest resonance by over 10% in about a tenth, and at most by a factor of two.", "Spin–orbit coupling is left out.", "In r²SCAN, the added resistivity at 1e20 per cm³ changes by 0.77% without the finest mesh of wavevectors, by relaxation times, and by 2.6% if the second neighbours' own force constants come from the strain alone.", "One of the pure crystal's shear moduli can be found from its long waves in two ways, which elasticity requires to agree. As speeds of sound, they differ by 9% in r²SCAN, probably from errors in the supercell's most distant force constants. ", "The fit of r²SCAN's third-order constants leaves 9.4% of the cubic forces unexplained, against 3 to 6% in most of our crystals, so the pure crystal's scattering is less sure.", "The pure crystal's own force constants and scattering rates were calculated once beforehand, in 731 core-hours, which the runs below leave out.", "VASP prints its BRMIX warning once in a charged cell's first, rough run, since that starts from neutral atoms' density. That one is harmless."]}, "run_times": ["r²SCAN relaxation in VASP (72 atoms): 608 s on 16 vCPUs (Intel Xeon).", "r²SCAN force constants in VASP, 3 runs (72 atoms): 1,837 to 2,596 s each on 16 vCPUs (AMD EPYC, Intel Xeon).", "the change in the force constants, and the supercell's stability, 4 runs: 1 to 2 s each on 4 vCPUs (AMD EPYC, Intel Xeon).", "r²SCAN relaxation in VASP (144 atoms): 1,127 s on 32 vCPUs (AMD EPYC).", "r²SCAN force constants in VASP, 4 runs (144 atoms): 1,653 to 2,330 s each on 32 vCPUs (AMD EPYC, Intel Xeon).", "the T-matrix, and the Boltzmann equation in phono3py, 3 runs: 170 to 196 s each on 16 vCPUs (AMD EPYC, Intel Xeon).", "the scattering's phase shifts, for any resonances, 3 runs: 62 to 80 s each on 16 vCPUs (AMD EPYC, Intel Xeon).", "HSE06 relaxation in VASP (72 atoms): 922 s on 16 vCPUs (AMD EPYC).", "HSE06 force constants in VASP, 8 runs (72 atoms): 1,371 to 2,761 s each on 16 vCPUs (AMD EPYC, Intel Xeon).", "PBEsol relaxation in VASP (72 atoms): 113 s on 16 vCPUs (Intel Xeon).", "PBEsol force constants in VASP (72 atoms): 1,375 s on 16 vCPUs (AMD EPYC)."]}